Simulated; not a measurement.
{"formula": "BaZnGeO4", "space_group": "P6_3", "property": "effective masses", "method": {"name": "r²SCAN without spin–orbit coupling or phonons, as the bare bands' conductivity masses, averaged over each edge's carriers at 300 K", "program": "The DFT code and BoltzTraP2 26.3.1", "known_error": "We have no test on bands as narrow as its holes', whose masses depend strongly on the functional, and whose real carriers often hop as small polarons, while in our tests the electrons' masses of 12 semiconductors were 8% off HSE06's."}, "notes": ["A carrier's mass is the harmonic mean over directions.", "The distance to the next band is the least at one k-point, among the states within 0.1 eV of the edge.", "Coordinates of k are in the reciprocal axes of the conventional cell.", "The remaining notes are on the crystal's structure and ground state.", "The gap in r²SCAN is typically 20 to 30% too narrow, by our tests."], "values": {"electron_mass_mₑ": 0.4, "electron_masses_by_direction_mₑ": {"in the ab plane": 0.39, "along c": 0.43}, "electron_density_of_states_mass_mₑ": 0.39, "effective_density_of_conduction_states_at_300_K_per_cm3": 6.2e+18, "conduction_bottom_at": "Γ", "distance_to_the_next_conduction_band_eV": 1.81, "hole_mass_mₑ": 9.2, "hole_masses_by_direction_mₑ": {"in the ab plane": 13, "along c": 5.7}, "hole_density_of_states_mass_mₑ": 8.5, "effective_density_of_valence_states_at_300_K_per_cm3": 6.2e+20, "valence_top_at": "near k = (0, 0, 0.3)", "distance_to_the_next_valence_band_eV": 0.0}, "structure": {"cell": {"a": 9.326, "c": 8.85}, "sites": [["Ba", "2a", 0, 0, 0.0021], ["Ba", "2b", "1/3", "2/3", 0], ["Ba", "2b", "1/3", "2/3", 0.471], ["Zn", "6c", 0.0082, 0.3407, 0.1773], ["Ge", "6c", 0.0138, 0.3308, 0.7798], ["O", "6c", 0.0869, 0.3628, 0.9665], ["O", "6c", 0.1018, 0.5701, 0.2427], ["O", "6c", 0.1093, 0.8843, 0.2587], ["O", "6c", 0.1909, 0.4189, 0.6648]], "relaxed_in": "r²SCAN", "starting_structure": "a calculated one from the Alexandria database"}, "ground_state": {"method": "r²SCAN", "program": "dft", "energy_above_hull_meV_per_atom": 17, "magnetic_order": "none"}, "run_times": {"this_property": ["r²SCAN single point with band energies, 5 runs (42 atoms, 3×3×3 k-mesh): from 19 s (bands at 15 k-points) to 4.4 min (bands at 320 k-points) on 16 vCPUs (AMD EPYC), summing to 9.7 min.", "r²SCAN single point with band energies (42 atoms, 3×3×3 k-mesh, bands at 1 k-point): 31 s on 4 vCPUs (AMD EPYC).", "BoltzTraP2, band interpolation and Boltzmann transport (42 atoms, 17 bands, 99 irreducible k-points): 7 s on 4 vCPUs (AMD EPYC).", "Together these used 2.6 vCPU-hours."]}}